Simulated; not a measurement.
{"formula": "BaBiO2I", "space_group": "Cmcm", "property": "surface energy and band edges", "of": {"face": "(1 3 0)", "termination": "BaBiO2I, with BaBiO2I at 1.63 Å beneath it as cut"}, "method": {"name": "r²SCAN on a slab, with HSE06 for the band edges that are marked so", "program": "dft", "known_error": "In our tests on ten faces, ionisation energies were on average 0.4 eV off in HSE06 and 0.8 in r²SCAN, and up to 1.1 and 1.7 too low (MgO), and seven faces' affinities 0.3 and 0.4 eV off on average, and up to 0.9 and 1.2; the surface energy is untested."}, "notes": ["The cut breaks 5.9 Ba–O (2.67 Å) and 2.9 Ba–I (3.75 Å) bonds per nm², for the two new faces together.", "The slab is bare and stoichiometric. A learned potential (PET-OMat) chose its cut and starting positions, from which r²SCAN relaxed it, with its middle held. A reconstruction may have been missed.", "The remaining notes are on the crystal's structure and ground state.", "With spin–orbit coupling a gap in r²SCAN is usually too narrow, so it needn't be nearer the real one than the gap without."], "values": {"surface_energy_J_per_m2": 0.36, "ionisation_energy_eV": 5.32, "electron_affinity_eV": 1.89, "ionisation_energy_hse06_eV": 5.74, "electron_affinity_hse06_eV": 1.74, "gap_at_face_eV": 3.43, "tensile_surface_stress_averaged_over_directions_N_per_m": 0.3, "outer_atoms_move_out_from_slab_middle_A": {"Ba": -0.21, "Bi": -0.01, "O": -0.17, "I": 0.11}}, "structure": {"cell": {"a": 6.11, "b": 14.274, "c": 5.864}, "sites": [["Ba", "4c", 0, 0.1009, 0.25], ["Bi", "4c", 0, 0.432, 0.25], ["O", "8e", 0.2785, 0, 0], ["I", "4c", 0, 0.7527, 0.25]], "relaxed_in": "r²SCAN", "starting_structure": "a measured one from the Crystallography Open Database", "slab": {"atoms": 50, "thickness_A": 18.8, "surface_cell": {"a": 5.86, "b": 11.62, "gamma": 90.0}}}, "ground_state": {"method": "r²SCAN", "program": "dft", "energy_above_hull_meV_per_atom": 0, "magnetic_order": "none"}, "notes_on_the_results": {"notes": ["The values leave out spin–orbit coupling, which takes the crystal's gap from 3.43 to 3.13 eV, and can move both band edges.", "The remaining notes are on the crystal's structure and ground state.", "Without spin–orbit coupling, a wide gap in r²SCAN of an oxide of Bi is typically within about 10% of the measured edge of absorption."]}, "run_times": {"this_property": ["The learned potential PET-OMat, first guess at the structure, which DFT may not use (10 atoms): 8 s on 4 vCPUs (AMD EPYC).", "The learned potential PET-OMat, screening and relaxations of candidate slabs, 3 runs (at most 128 atoms): from 38 s (1 face) to 2.9 min (14 faces) on 16 vCPUs (Intel Xeon), summing to 4.4 min.", "r²SCAN relaxation in a fixed cell, 6 runs (cell with vacuum): from 9 s (30 atoms, 9 k-points, 2 steps) to 28 s (30 atoms, 6 k-points, 6 steps) on 16 vCPUs, summing to 2.1 min.", "r²SCAN single point, 9 runs: from 14 s (10 atoms, 56 k-points) to 75 s (30 atoms, 8 k-points, cell with vacuum) on 4 vCPUs (Intel Xeon), summing to 5.7 min.", "r²SCAN single point, 3 runs (cell with vacuum): from 25 s (50 atoms, 8 k-points) to 43 s (30 atoms, 12 k-points) on 16 vCPUs, summing to 95 s.", "r²SCAN single point with band energies, 3 runs (cell with vacuum): from 34 s (30 atoms, 16 k-points, bands at 22 k-points) to 75 s (50 atoms, 8 k-points, bands at 18 k-points) on 16 vCPUs (Intel Xeon), summing to 2.9 min.", "r²SCAN single point with band energies, 2 runs (10 atoms, bands at 1 k-point): 10 s (24 k-points) and 11 s (36 k-points) on 4 vCPUs (Intel Xeon).", "HSE06 single point with band energies (10 atoms, 24 k-points, bands at 4 k-points): 15 s on 16 vCPUs (Intel Xeon).", "HSE06 single point, 3 runs (6 k-points, cell with vacuum): from 28 s (20 atoms) to 2.3 min (30 atoms) on 16 vCPUs (Intel Xeon), summing to 3.8 min.", "Together these used 4.4 vCPU-hours.", "These runs were for 3 cuts of its faces together."]}}